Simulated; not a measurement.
{"what": "The passage of one S atom through graphene with a six-atom hole (one ring) whose 6 rim atoms each carry one F.", "series": ["Non-metal atoms through graphene with a six-atom hole (one ring) whose 6 rim atoms each carry one F (the atom changes)", "S atoms through openings in graphene (the opening changes)"], "method": "Plane-wave PAW DFT in VASP 6.6.1, with Gaussian smearing of 0.05 eV, and a correction of the energy for the cell's dipole. Structures, and every value that names no other method, are from r²SCAN+rVV10 on a shifted 2×2 k-mesh, at its own lattice constant. Structures, paths and vibrations are on quicker settings (450 eV, coarser grids and softer datasets), and the values under energies are single points at 500 eV. At each minimum and top the next lower total moment was tried too. So was the next higher, if the free guest and the empty sheet have that much, if moments were opposed, or if the gap for turning a spin was under 1.2 eV. Where a low-lying state had two or more unpaired electrons on separate atoms, one start with those opposed was tried as well. The values of HSE06+D3(BJ), rev-vdW-DF2, RPBE+D3(0) are single points at those structures, from r²SCAN+rVV10's lowest spin state and any of another total within 0.4 eV, and not their own minima or saddles. D3 is added by the library dftd3, with no three-body term. Each value under energies includes the change that r²SCAN+rVV10 gave on a shifted 4×4 k-mesh. The periodic cell is neutral, with one guest, and the sheet free-standing, with no substrate or field. Spin is collinear, with no spin–orbit coupling. Energies are static, with no zero-point or thermal terms, except where they say so.", "search": "The learned potential PET-MAD-S 1.6 proposed the structures: it dropped the atom on up to ten spots of each face (or of one, where they're alike) and put it at 16 random places in the sheet, all within 2.3 Å of the defect's middle, and relaxed 2 ways through, of which 1 had its minima relaxed in DFT. So did one more way, which was pieced together from the potential's hops and their copies by symmetry. The minima and tops given here were then relaxed in r²SCAN+rVV10, with every atom free and the cell fixed, by our own optimiser. A hop's images were roughly relaxed across it, each with a spring to its proposed place, and its saddle was then converged with no spring. A saddle's order was tested only in the guest's own vibrations. The atom was also dropped into the widest channel in r²SCAN+rVV10 itself, and straight over the potential's best landing if that lay within the sheet and no other drop had reached it. The path is the lowest over all those hops, which may be joined through copies by symmetry. Hops that looked far lower than the highest weren't climbed. No path was tried on which the atom stays behind in place of one of the sheet's, or carries one away, so a lower route may exist.", "lab_check": "This kind missed its only measured barrier: r²SCAN+rVV10 gives 4.2 eV for H through flat graphene, four times the 1.0 eV that one lab infers for it (Sun et al., arXiv:1912.09220), perhaps of another process. H's binding to graphene is within 3% of a value inferred from its lifetime on graphite, and Si's bond in graphene's vacancy within 4% of its imaged length. Six of seven observed sites or moments are right. The exception is H on h-BN, which is seen on B in a thin film, and here rests unbonded. Nothing is checked for the chalcogenides, or for a barrier at a defect.", "known_errors": "The search can miss a lower path or minimum. Two random cases that were searched again, harder and from another seed, gave the same within 1 meV, which is too few to say how often. The cell's size is still untested for atoms. The other functionals are at the main one's lattice constant, so part of their spread is strain. In graphene and h-BN, RPBE gains about 0.8 eV for each Å by which the sheet's bonds lengthen in all, which can be most of a low barrier, and rev-vdW-DF2 a third of that. ", "definitions": "A minimum counts if the guest has pulled none of the sheet's atoms from its place and lies within 3.1 Å of the defect's axis, or else only where no other was found. A landing is the lowest such one that an atom dropped from that side relaxed into, which can lie within the sheet, or any lower one on the paths at over 0.5 Å from the middle on that side, if the way from there has the same top. A barrier is the path's top over that landing, so it leaves out the energy to get away again afterwards. The binding energy is the free atom's and the empty sheet's, less that of the deepest minimum that counts, which needn't lie on the path. A height is over the sheet's middle plane, as that lies about the atom. ", "empty_sheet": {"cell": "C66F6", "lattice_constant_A": 2.456, "faces_are_alike": true, "widest_straight_channel_radius_to_the_nuclei_A": 1.73, "buckling_A": 0.47, "cell_moment_muB": 0, "about": "It was relaxed from the lowest form that an earlier search, in our DFT code, had found from starts near the plain cut. One whose atoms have hopped to other sites could be lower.", "largest_move_as_the_opening_relaxed_A": 0.26}, "free_atom_moment_muB": {"r²SCAN+rVV10": 2.0, "HSE06+D3(BJ)": 2.0, "rev-vdW-DF2": 2.0, "RPBE+D3(0)": 2.0}, "outcome": "In r²SCAN+rVV10 the top lies 0.3 eV over the free atom, so a landed atom leaves the sheet more easily than it passes, unless leaving has as high a barrier, which wasn't calculated. The path's lowest minima lie under the landing only on the quicker settings. In r²SCAN+rVV10 on the final ones they lie over it.", "energies": {"barrier_from_above_eV": {"r²SCAN+rVV10": 1.59, "HSE06+D3(BJ)": 1.82, "rev-vdW-DF2": 1.33, "RPBE+D3(0)": 1.3}, "binding_energy_eV": {"r²SCAN+rVV10": 1.24, "HSE06+D3(BJ)": 1.21, "rev-vdW-DF2": 1.45, "RPBE+D3(0)": 1.2}, "top_over_the_free_atom_eV": {"r²SCAN+rVV10": 0.34, "HSE06+D3(BJ)": 0.61, "rev-vdW-DF2": -0.12, "RPBE+D3(0)": 0.1}, "deepest_minimum_over_an_adatom_on_the_perfect_sheet_eV": {"r²SCAN+rVV10": -0.68, "HSE06+D3(BJ)": -0.68, "rev-vdW-DF2": -0.61, "RPBE+D3(0)": -0.59}, "top_over_an_adatom_on_the_perfect_sheet_eV": {"r²SCAN+rVV10": 0.91, "HSE06+D3(BJ)": 1.14, "rev-vdW-DF2": 0.72, "RPBE+D3(0)": 0.71}}, "the_guest's_vibrations_per_cm": {"about": "Harmonic, and negative where imaginary. The sheet is held still, so the top's lowest, which is taken as the one along the path, can be real. Those under about 100, or 200 for H, are within the noise.", "at_the_landing_from_above": [206, 239, 404], "at_the_top": [156, 220, 488]}, "what_zero_point_energy_would_add_to_the_barrier_eV": -0.01, "rates": {"about": "Passages a second of an atom at the upper landing, by harmonic transition-state theory with no tunnelling: the prefactor times exp(−barrier/kT). The prefactor has only the guest's own vibrations and zero-point energy, with the sheet held still and soft or imaginary modes taken as at least 50 cm⁻¹, so it's rough, by a factor of ten or more. It leaves out getting away on the far side, and the atom's leaving, pairing or etching the sheet by easier ways.", "at_25_C": {"log10_of_the_prefactor_per_s": 12.7, "log10_of_the_rate_per_s": {"r²SCAN+rVV10": -14.1, "HSE06+D3(BJ)": -18.0, "rev-vdW-DF2": -9.7, "RPBE+D3(0)": -9.2}, "spread_in_decades": 8.8}, "at_400_C": {"log10_of_the_prefactor_per_s": 12.7, "log10_of_the_rate_per_s": {"r²SCAN+rVV10": 0.8, "HSE06+D3(BJ)": -0.9, "rev-vdW-DF2": 2.8, "RPBE+D3(0)": 3.0}, "spread_in_decades": 3.9}}, "landing_from_above": {"height_A": 1.82, "nearest_neighbours_A": {"C": [1.81, 1.92]}, "moment_in_the_guest's_paw_sphere_muB": 0.0, "guest_bader_charge_e": -0.01, "largest_move_of_a_sheet_atom_A": 0.74, "cell_moment_muB": 0}, "top_of_the_path": {"height_A": 1.08, "nearest_neighbours_A": {"C": [1.73]}, "moment_in_the_guest's_paw_sphere_muB": 0.0, "guest_bader_charge_e": 0.0, "largest_move_of_a_sheet_atom_A": 2.63, "cell_moment_muB": 0, "energy_of_deforming_the_sheet_alone_eV": 3.93}, "path": {"about": "From above to below, in r²SCAN+rVV10 on the quicker settings and the coarser mesh. Energies count from the landing from above, and the images' include the smearing's entropy. Images are only roughly relaxed, on springs, and can lie a few per cent over a saddle. Of two humps in a hop that mirror each other only one was climbed.", "steps": [{"minimum_eV": 0.0, "height_A": 1.82, "nearest_neighbours_A": {"C": [1.81, 1.92]}}, {"hop": "climbed", "top_eV": 1.0, "images_height_A": [1.82, 1.9, 1.83, 1.86, 2.05, 2.08, 1.97, 1.77, 1.53, 1.22, 0.74], "images_eV": [0.0, 0.22, 0.01, 0.31, 0.74, 0.36, 0.43, 1.0, 0.5, 0.06, -0.04], "images_cell_moment_muB": [0.0, 0.0, 0.0, 0.0, 0.0, 0.0, 0.0, 0.0, 0.0, 0.0, 0.0], "its_dips_relaxed": [{"minimum_eV": 0.0, "height_A": 1.82, "nearest_neighbours_A": {"C": [1.81, 1.92]}}, {"minimum_eV": 0.33, "height_A": 2.06, "nearest_neighbours_A": {"C": [1.8, 1.97]}}]}, {"minimum_eV": -0.04, "nearest_neighbours_A": {"C": [1.84, 1.85]}}, {"hop": "climbed", "top_eV": 1.57, "images_height_A": [0.74, 0.68, 1.08, 0.45, 0.46, 0.66, 0.67], "images_eV": [-0.04, 0.78, 1.57, 0.46, 0.64, 0.54, 0.33], "images_cell_moment_muB": [0.0, 0.0, 0.0, 0.0, 0.0, 0.0, 0.0], "its_dips_relaxed": [{"minimum_eV": 0.29, "height_A": -0.36, "nearest_neighbours_A": {"C": [1.83, 1.85]}}]}, {"minimum_eV": 0.33, "height_A": 0.67, "nearest_neighbours_A": {"C": [1.82, 1.85]}}, {"hop": "climbed", "top_eV": 0.38, "images_height_A": [0.67, 0.35, 0.0, -0.34, -0.67], "images_eV": [0.33, 0.36, 0.38, 0.36, 0.33], "images_cell_moment_muB": [0.0, 0.0, 0.0, 0.0, 0.0]}, {"minimum_eV": 0.33, "height_A": -0.67, "nearest_neighbours_A": {"C": [1.82, 1.85]}}, {"hop": "a copy of another by symmetry", "top_eV": 1.57, "images_height_A": [-0.67, -0.66, -0.46, -0.45, -1.08, -0.68, -0.74], "images_eV": [0.33, 0.54, 0.64, 0.46, 1.57, 0.78, -0.04], "images_cell_moment_muB": [0.0, 0.0, 0.0, 0.0, 0.0, 0.0, 0.0], "its_dips_relaxed": [{"minimum_eV": 0.29, "height_A": 0.36, "nearest_neighbours_A": {"C": [1.83, 1.85]}}]}, {"minimum_eV": -0.04, "nearest_neighbours_A": {"C": [1.84, 1.85]}}, {"hop": "a copy of another by symmetry", "top_eV": 1.0, "images_height_A": [-0.74, -1.22, -1.53, -1.77, -1.97, -2.08, -2.05, -1.86, -1.83, -1.9, -1.82], "images_eV": [-0.04, 0.06, 0.5, 1.0, 0.43, 0.36, 0.74, 0.31, 0.01, 0.22, 0.0], "images_cell_moment_muB": [0.0, 0.0, 0.0, 0.0, 0.0, 0.0, 0.0, 0.0, 0.0, 0.0, 0.0], "its_dips_relaxed": [{"minimum_eV": 0.0, "height_A": -1.82, "nearest_neighbours_A": {"C": [1.81, 1.92]}}, {"minimum_eV": 0.33, "height_A": -2.06, "nearest_neighbours_A": {"C": [1.8, 1.97]}}]}, {"minimum_eV": 0.0, "height_A": -1.82, "nearest_neighbours_A": {"C": [1.81, 1.92]}}], "crosses_this_far_from_the_axis_A": 1.3, "higher_paths_tops_eV": [2.06]}, "structures": {"about": "Cartesian positions in Å, from r²SCAN+rVV10, of the guest and then of 24 of the sheet's atoms about its way.", "cell": [[14.737, 0.0, 0.0], [-7.368, 12.762, 0.0], [0.0, 0.0, 14.0]], "empty": ["C -1.23 3.56 0.01", "C 0.00 2.94 0.24", "C 2.47 -2.84 0.01", "C 2.55 -1.47 0.24", "C 2.55 1.47 -0.24", "C 3.70 0.72 -0.01", "C 2.47 2.84 -0.01", "C 3.70 -0.72 0.01", "C -3.70 0.72 -0.01", "C -1.23 -4.97 0.11", "C -2.47 -2.84 0.01", "C -1.23 -3.56 -0.01", "C -3.70 -0.72 0.01", "C -2.55 -1.47 0.24", "C -2.55 1.47 -0.24", "C -2.47 2.84 -0.01", "C 0.00 -2.94 -0.24", "C 1.23 -3.56 -0.01", "F -1.50 -0.87 0.83", "F -1.50 0.86 -0.82", "F 0.00 1.73 0.83", "F 1.50 0.86 -0.82", "F 1.50 -0.86 0.83", "F 0.00 -1.73 -0.82"], "landing_from_above": ["S -0.46 -2.89 2.24", "C -1.23 3.55 -0.10", "C -0.01 2.94 0.19", "C 2.50 -2.86 0.22", "C 2.61 -1.47 0.43", "C 2.54 1.44 -0.20", "C 3.70 0.71 0.00", "C 2.46 2.83 -0.02", "C 3.71 -0.73 0.05", "C -3.71 0.72 -0.16", "C -1.24 -5.00 0.37", "C -2.50 -2.81 0.31", "C -1.26 -3.56 0.63", "C -3.72 -0.71 -0.06", "C -2.60 -1.43 0.37", "C -2.54 1.46 -0.36", "C -2.47 2.83 -0.15", "C 0.03 -2.85 0.50", "C 1.28 -3.58 0.30", "F -1.67 -0.69 0.99", "F -1.47 0.83 -0.87", "F -0.04 1.76 0.83", "F 1.47 0.80 -0.70", "F 1.64 -0.83 1.11", "F -0.02 -1.74 -0.33"], "top_of_the_path": ["S -0.15 -1.42 0.68", "C -1.25 3.58 0.26", "C -0.03 2.99 0.62", "C 2.44 -2.85 0.36", "C 2.55 -1.46 0.73", "C 2.52 1.47 0.21", "C 3.70 0.72 0.29", "C 2.45 2.86 0.34", "C 3.68 -0.71 0.29", "C -3.69 0.74 -0.35", "C -1.25 -4.95 -0.20", "C -2.49 -2.88 -0.56", "C -1.26 -3.57 -0.42", "C -3.70 -0.71 -0.49", "C -2.58 -1.49 -0.86", "C -2.52 1.50 -0.24", "C -2.48 2.86 0.08", "C 0.02 -2.79 -0.36", "C 1.24 -3.55 0.10", "F -1.75 -0.99 -1.79", "F -1.34 0.92 -0.47", "F -0.08 1.86 1.34", "F 1.41 0.82 -0.14", "F 2.15 -1.02 1.98", "F 0.36 -2.46 -1.74"]}, "run_times": ["r²SCAN+rVV10 relaxations of the perfect sheet's unit in VASP, at eight lattice constants (2 atoms): 292 s on 8 vCPUs (AMD EPYC).", "r²SCAN+rVV10 relaxation in VASP, with any trials of other spin states, 11 runs (72 to 73 atoms): 692 to 24,513 s each on 16 vCPUs (AMD EPYC, Intel Xeon).", "a search for resting places and paths, by the learned potential PET-MAD-S 1.6 (73 atoms): 2,419 s on 8 vCPUs (AMD EPYC).", "r²SCAN+rVV10 relaxation of one image across its path, in VASP, 29 runs (73 atoms): 979 to 2,969 s each on 16 vCPUs (AMD EPYC, Intel Xeon).", "r²SCAN+rVV10 search for a saddle in VASP, with the guest's vibrations and any trials of other spin states there, 5 runs (73 atoms): 2,962 to 7,148 s each on 16 vCPUs (AMD EPYC).", "single points in VASP, with any trials of other spin states, by r²SCAN+rVV10, rev-vdW-DF2, RPBE+D3(0), 4 runs (72 to 73 atoms): 3,523 to 8,088 s each on 16 vCPUs (AMD EPYC, Intel Xeon).", "single points in VASP, with any trials of other spin states, by r²SCAN+rVV10, HSE06+D3(BJ), 4 runs (72 to 73 atoms): 1,816 to 3,813 s each on 32 vCPUs (AMD EPYC, Intel Xeon).", "single points in VASP, with any trials of other spin states, by r²SCAN+rVV10 (72 atoms): 2,723 s on 16 vCPUs (AMD EPYC).", "the guest's vibrations by finite differences, in r²SCAN+rVV10, in VASP (73 atoms): 1,132 s on 16 vCPUs (Intel Xeon).", "single points in VASP, with any trials of other spin states, by r²SCAN+rVV10, rev-vdW-DF2, RPBE+D3(0) (1 atoms): 603 s on 8 vCPUs (AMD EPYC).", "single points in VASP, with any trials of other spin states, by r²SCAN+rVV10, HSE06+D3(BJ) (1 atoms): 312 s on 8 vCPUs (AMD EPYC).", "single points in VASP, with any trials of other spin states, by r²SCAN+rVV10 (1 atoms): 139 s on 8 vCPUs (AMD EPYC)."]}